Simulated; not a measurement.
{"formula": "C13H15BrO3", "space_group": "P2_1", "property": "Bader charges", "method": {"name": "r²SCAN+rVV10, with Bader's analysis of the density", "program": "our DFT code", "known_error": "In our tests on over 100 crystals, our DFT code's and VASP's mean charges of an element differed by 0.01 e in the median, and by about 0.3 e at most, in perchlorates, where our DFT code's match a calculation with all the electrons."}, "notes": ["Sites are numbered by element in the order of the structure's list, and are given only where an element's atoms differ by 0.05 e or more.", "A Bader charge is not an oxidation state: in a salt it's usually smaller, and in an alloy it also counts how the atoms share the space.", "Our own script averages the atoms' charges, and gives any maximum of the density on a bond between two like atoms of a non-metal or metalloid to those atoms.", "The remaining notes are on the crystal's structure and ground state.", "In a crystal of molecules, the gap in r²SCAN+rVV10 was typically 35 to 45% narrower than by G₀W₀ in our tests."], "caution": "The crystal's structure or ground state is in some doubt; see the notes after the results.", "values": {"mean_charges_e": {"C": 0.18, "H": 0.08, "O": -1.15, "Br": -0.08}, "charges_of_unlike_sites_e": {"C1": -0.03, "C2": -0.03, "C3": -0.02, "C4": 0.06, "C5": -0.1, "C6": 0.02, "C7": -0.06, "C8": 0.48, "C9": 0.03, "C10": 0.55, "C11": 0.47, "C12": 0.93, "C13": 0.03, "H1": 0.02, "H2": 0.02, "H3": 0.03, "H4": 0.01, "H5": 0.09, "H6": 0.03, "H7": 0.02, "H8": 0.02, "H9": 0.01, "H10": 0.03, "H11": 0.02, "H12": 0.08, "H13": 0.09, "H14": 0.09, "H15": 0.63, "O1": -1.12, "O2": -1.12, "O3": -1.2}, "mean_basin_volumes_Å3": {"C": 9.4, "H": 6.3, "O": 15.0, "Br": 32.2}}, "structure": {"cell": {"a": 11.331, "b": 4.719, "c": 12.423, "beta": 111.35}, "sites": [["C", "2a", 0.0803, -0.0796, 0.2312], ["C", "2a", 0.1967, 0.064, 0.2278], ["C", "2a", 0.226, 0, 0.1221], ["C", "2a", 0.2023, 0.1912, 0.7634], ["C", "2a", 0.2257, 0.1135, 0.6644], ["C", "2a", 0.2554, 0.3137, 0.4209], ["C", "2a", 0.2713, 0.2357, 0.3103], ["C", "2a", 0.2817, 0.3925, 0.8323], ["C", "2a", 0.3241, 0.225, 0.6357], ["C", "2a", 0.3432, 0.1441, 0.5253], ["C", "2a", 0.3811, 0.5062, 0.8066], ["C", "2a", 0.3794, 0.7094, 0.9692], ["C", "2a", 0.4052, 0.4259, 0.7103], ["H", "2a", 0.0027, 0.4827, 0.8439], ["H", "2a", 0.09, 0.6901, 0.2253], ["H", "2a", 0.0606, -0.0346, 0.309], ["H", "2a", 0.1468, 0.0599, 0.0434], ["H", "2a", 0.1258, 0.0976, 0.7837], ["H", "2a", 0.158, 0.285, 0.4162], ["H", "2a", 0.24, 0.7716, 0.1159], ["H", "2a", 0.3104, 0.112, 0.1226], ["H", "2a", 0.2775, 0.5386, 0.4391], ["H", "2a", 0.3201, 0.9192, 0.5089], ["H", "2a", 0.3529, 0.33, 0.2975], ["H", "2a", 0.3368, 0.9195, 0.9608], ["H", "2a", 0.4427, 0.6649, 0.0575], ["H", "2a", 0.4848, 0.5102, 0.6917], ["H", "2a", 0.4871, 0.3635, 0.5123], ["O", "2a", 0.2813, 0.4988, 0.9342], ["O", "2a", 0.4486, 0.6886, 0.8927], ["O", "2a", 0.4724, 0.172, 0.5369], ["Br", "2a", 0.1122, 0.8389, 0.5686]], "relaxed_in": "r²SCAN+rVV10", "starting_structure": "a measured one from the Crystallography Open Database"}, "ground_state": {"method": "r²SCAN+rVV10", "program": "our DFT code", "energy_above_hull_meV_per_atom": 226, "magnetic_order": "none"}, "notes_on_the_results": {"notes": ["The basins leave out 5% of the cell, where the density is under 0.001 electrons per bohr³.", "The remaining notes are on the crystal's structure and ground state.", "The crystal's relaxation moved far from the starting structure.", "Its volume ends 7% smaller than in the measured structure from which it began. The calculation leaves out thermal and zero-point expansion."]}, "run_times": {"this_property": ["Our DFT code, r²SCAN+rVV10 single point with Bader charges (64 atoms, 72 k-points): 45 s on 16 vCPUs (AMD EPYC)."]}}